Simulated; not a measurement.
{"formula": "Pd6InAs", "space_group": "P4/mmm", "property": "relaxed structure and formation energy", "method": {"name": "r²SCAN", "program": "dft", "known_error": "On alloys and other crystals with few anions or none in our tests, it missed measured formation enthalpies by 0.05 eV per atom and volumes by 1.5% on average. Its competing phases and elements may have used any of our builds. Put on one zero, their energies agreed within 0.13 meV per atom in nine of ten, but about one magnetic run in fifty ended in another state."}, "notes": ["A learned potential took the relaxation's first steps, and DFT finished it. No distortion of lower symmetry was looked for, except any that an order of spins or orbitals brings, so the crystal may be unstable against one.", "The hull is built from a list of measured and predicted phases of these elements, in the same method. Most of those were relaxed by a learned potential and then loosely by DFT, which in a few left the potential's cell as it was.", "In our tests the cohesive energies of 22 transition metals missed by 0.4 eV per atom on average, and a compound carries its elements' errors in proportion.", "The states at the Fermi level are averaged over about 0.1 eV.", "A label such as Pd1 counts that element's sites, in the structure's order.", "Our list of phases has no other structure of this formula, so none was compared."], "structure": {"cell": {"a": 3.951, "c": 7.943}, "sites": [["Pd", "1a", 0, 0, 0], ["Pd", "1b", 0, 0, 0.5], ["Pd", "4i", 0, 0.5, 0.2584], ["In", "1c", 0.5, 0.5, 0], ["As", "1d", 0.5, 0.5, 0.5]], "relaxed_in": "r²SCAN", "before_relaxation": {"source": "a calculated one from the Alexandria database", "space_group": "P4/mmm", "cell": {"a": 3.991, "c": 8.019}, "sites": [["Pd", "1a", 0, 0, 0], ["Pd", "1b", 0, 0, 0.5], ["Pd", "4i", 0, 0.5, 0.2587], ["In", "1c", 0.5, 0.5, 0], ["As", "1d", 0.5, 0.5, 0.5]]}}, "values": {"formation_energy_eV_per_atom": -0.355, "energy_above_hull_meV_per_atom": 107, "cohesive_energy_eV_per_atom": 4.09, "band_gap_eV": 0.0, "states_at_fermi_level_per_eV_per_atom": 0.29, "unenhanced_sommerfeld_coefficient_mJ_per_K2_per_mol_of_atoms": 0.7, "density_g_per_cm3": 11.09, "volume_Å3_per_atom": 15.5, "magnetic_order": "none", "dimensions_of_bonding": 3, "is_polar": false, "nearest_neighbours_Å": {"Pd–As": 2.75, "Pd–Pd": 2.75, "Pd–In": 2.79}, "neighbours": {"Pd1": "4 In at 2.79 Å and 8 Pd at 2.85 Å [cuboctahedron]", "Pd2": "8 Pd at 2.75 Å and 4 As at 2.79 Å", "Pd3": "8 Pd (2 at 2.75, 4 at 2.79 and 2 at 2.85 Å), 2 As at 2.75 Å and 2 In at 2.85 Å", "In": "12 Pd (4 at 2.79 and 8 at 2.85 Å) [cuboctahedron]", "As": "12 Pd (8 at 2.75 and 4 at 2.79 Å) [AsPd₁₂ cuboctahedron]"}, "shortest_distances_of_other_pairs_Å": {"In–In": 3.95}, "lowest_mixture_of_other_formulas": [{"formula": "Pd5InAs", "space_group": "P4/mmm", "share_of_atoms": 0.656, "formation_energy_eV_per_atom": -0.528, "structure_is_from": "the Materials Project"}, {"formula": "Pd5As", "space_group": "C2/m", "share_of_atoms": 0.188, "formation_energy_eV_per_atom": -0.273, "structure_is_from": "the Materials Project"}, {"formula": "Pd4In", "space_group": "I4/m", "share_of_atoms": 0.156, "formation_energy_eV_per_atom": -0.414, "structure_is_from": "our own calculations"}], "energy_above_that_mixture_meV_per_atom": 107}, "notes_on_the_results": {"notes": ["Through its 4 As, Pd2 shares edges with 12 Pd, and corners with 20 Pd (Pd–As–Pd 120 to 180°). Through its 2 As, Pd3 shares edges with 3 Pd, and corners with 16 Pd (Pd–As–Pd 61 to 180°). That count leaves out In.", "The formation energy is relative to fcc Pd (ferromagnetic in r²SCAN, unlike the real metal; the moments lower that metal by about 10 meV per Pd atom), tetragonal In and black As (not its usual form).", "No lower state came from starting with parallel spins.", "Its electrons could fill whole bands, but these overlap the next by at least 0.78 eV."]}, "run_times": {"relaxation_and_ground_state": ["The learned potential PET-MAD, first guess at the structure, which DFT may not use (8 atoms): 14 s on 4 vCPUs (AMD EPYC).", "r²SCAN single point, 5 runs (8 atoms): from 5 s (294 k-points, light settings) to 10 s (810 k-points) on 4 vCPUs (AMD EPYC), summing to 34 s.", "r²SCAN relaxation (8 atoms, 294 k-points, 4 steps): 20 s on 4 vCPUs (Intel Xeon).", "r²SCAN single point with band energies (8 atoms, 384 k-points, bands at 178 k-points): 39 s on 4 vCPUs (Intel Xeon).", "Together these used 7.1 vCPU-minutes."]}}